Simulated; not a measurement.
{"material": "amorphous SiO₂/largely crystalline HfO₂ with an oxide layer of Tb, at 10.9×10¹⁴ cations/cm²", "family": "thinner and thicker dipole layers between amorphous silica and largely crystalline hafnia", "design": {"dopant": "Tb", "codopant": null, "share": 50, "cations": 12}, "added_cations_1e14_per_cm2": {"Tb": 10.88}, "method": "Learned potentials made this structure. NEP89 quenched the two films, and PET-MAD relaxed them, and then, with every mass set to 25 u, melted the middle of the stack at 5000 K, held it at 3200 K for 4.5 ps, cooled it to 1400 K in 9 ps and then to 100 K, and relaxed it. r²SCAN in our DFT code at 500 eV (PAW, Γ point, dipole correction) then relaxed it for up to 12 steps, towards 0.12 eV/Å. Atoms tagged 0 stayed where the potentials put them, and those tagged 2 moved as one body. The undoped stacks' and crystalline oxides' values were calculated beforehand in our DFT code, with the same PAW files. A threshold shift is the vacuum step of a blank, which is the same stack with a layer of HfO₂, less this stack's. The learned potential is poor for open 4f shells, so it melted Y in place of Tb, and only the DFT relaxation tells the two apart. There Tb is trivalent, with its 4f electrons held in the core, so their levels are left out of the gap. The blank's layer has as many cations as this one. What HSE06 adds to the blank is taken from a blank with eight. No cell was tested for whether bonds still join the silica to the hafnia.", "check_against_measurements": {"summary": "At these doses this method failed its check, on La, Al and Y. With 4 cations their shifts from the blank were 0.165 V off (root mean square), where predicting no shift gives 0.166, and with 12 they were 0.37 V off, against 0.29. From the stack with no layer, which wasn't the check's zero, they were 0.05 and 0.20 V off. At both doses the three came out in the measured order, and differences between them were 0.04 and 0.31 V off, against 0.26 and 0.47 for predicting none. The measured values were interpolated or scaled from other doses. The other elements, and the gap, thickness and energy, are unchecked.", "properties": {}}, "limits": "There is no silicon channel, gate metal or fixed charge, and the layer was put at the interface by hand. The potentials have no explicit long-range electrostatics. PET-MAD's energies favour large dipoles more than r²SCAN's do, so it probably exaggerates differences between layers. The slab's free faces can set its gap. The melt's height is fixed by an assumed volume for each oxide, which the added thickness mostly repeats.", "caution": "Some of these results are doubtful; see the notes after them.", "zero_of_the_shifts": "The blank only adds HfO₂ to HfO₂, which should shift nothing, yet its vacuum step lies 0.41 ± 0.05 V from that of the stack with no layer, for an unknown cause. So the zero of these shifts is unsure by about that much, and those from the blank were mostly more negative than the measured ones.", "cells": 128, "threshold_shift_V": {"mean": -0.633, "standard_error": 0.089}, "added_thickness_angstrom": {"mean": 3.884, "standard_error": 0.023}, "slab_gap_r2SCAN_plus_HSE06_opening_eV": {"mean": 4.88, "standard_error": 0.048}, "energy_per_cation_from_crystalline_oxide_eV": {"mean": -0.048, "standard_error": 0.022}, "single_cells_shifts_V": [-1.38, -0.09, 0.2, 0.9, -1.15, -1.15, -0.34, -2.97, -0.19, -0.27, -0.81, -0.99, -0.07, 0.7, -1.06, -1.43, -1.58, -1.05, -0.18, -2.8, -0.2, -0.64, 0.52, -1.39, 0.53, 0.79, 0.21, -0.39, -1.27, 0.52, -1.31, -0.6, -0.89, -0.97, -0.69, -0.22, -0.2, -1.44, 1.09, -2.0, -0.78, -0.57, -0.63, -1.44, -1.1, -0.5, 1.05, -1.11, -2.34, -0.03, -1.85, -1.17, 0.33, -0.93, -1.68, -1.55, 1.12, 1.07, -1.1, -1.43, -1.57, -0.97, -0.68, -1.56, -1.58, -1.63, -0.49, 0.32, -1.12, -0.11, -2.39, -0.49, -1.17, 0.59, -2.55, -1.69, -1.23, 1.26, -0.59, -0.03, -0.46, -0.71, 0.89, -0.09, -0.01, -1.12, -0.93, -1.5, 0.35, -0.41, -0.74, -1.25, -1.92, -1.93, -0.38, -3.46, -1.41, -0.88, -0.57, -1.51, -0.83, -0.2, 0.08, 0.04, 0.42, -1.68, 0.9, 1.79, -2.66, 0.7, 0.44, 0.08, -0.89, -0.18, -0.66, -0.62, 0.67, -1.24, -1.21, 0.24, 0.51, 1.51, 0.61, 1.12, -0.54, -2.65, -0.36, -1.72], "report": "Means over 128 cells, each ± its standard error. Learned potentials melted, quenched and relaxed them, and r²SCAN relaxed their middles further.\nThreshold shift from the blank: −0.63 ± 0.09 V. Single cells scatter by 1.01 V, with quartiles of −1.28, −0.65 and +0.00 V.\nThat is a dipole of −0.15 ± 0.02 D for each added cation, counted positive where the hafnia's side is positive.\nFrom the stack with no layer, the shift would be −0.22 ± 0.08 V. At this dose that zero came nearer the measurements, on the three elements that were compared.\nFormal ionic charges on the same atoms, with no electronic screening, would give −0.99 ± 0.37 V from the blank.\nIn 4 of the cells, HSE06 at fixed atoms moves the shift by −0.01 ± 0.01 V. That isn't included.\nNo measured shift was compared for Tb.\nTb: effective coordination number 5.4, with Tb–O bonds of 2.28 Å. Of its oxygens, 43% also bind Si and 52% Hf. Its depths have a standard deviation of 2.4 Å.\nAgainst the stack with no layer, Si–O–Si bridges change by −3.8 ± 0.2 a cell, and oxygens on just one Si by +7.6 ± 0.4. Against the blank, whose HfO₂ itself opens about two bridges, they change by −1.4 ± 0.2 and +2.8 ± 0.4.\nThickness added to the stack with no layer: +3.88 ± 0.02 Å. The melt was held 4.11 Å taller, by an assumed 37.8 Å³ for each added cation with its oxygen, so this thickness mostly repeats an input.\nGap of the whole slab: 4.88 ± 0.05 eV, against 5.10 in the blank. It is r²SCAN's mean of 3.86 eV, plus the 1.02 eV that HSE06 adds in 4 of the cells.\nIn r²SCAN the highest filled state lies 95% on O, with 22% in the two unmelted outer layers. In r²SCAN the lowest empty state lies 51% on O, 33% on Hf, 10% on Tb, 7% on Si, with 51% in the two unmelted outer layers. A state's shares are as our DFT code divides it among the atoms, and another division would give other shares.\nEnergy to take in a cation from Tb₂O₃ (space group 206, relaxed in r²SCAN in VASP): −0.05 ± 0.02 eV. It includes what the fast quench leaves in the glass.\nThe learned potential is poor for open 4f shells, so it melted Y in place of Tb, and only the DFT relaxation tells the two apart. There Tb is trivalent, with its 4f electrons held in the core, so their levels are left out of the gap.\nThe blank's layer has as many cations as this one. What HSE06 adds to the blank is taken from a blank with eight. No cell was tested for whether bonds still join the silica to the hafnia.\nr²SCAN's root mean square force on the melted atoms was 0.24 eV/Å before it relaxed them. The largest force left in a cell has a median of 0.11 eV/Å, and is at most 1.79.", "notes_on_the_results": {"known_limit": "Where our DFT code holds a lanthanide's 4f shell in the core, it uses pslibrary's PAW files with an added f projector. That projector was set by agreement with VASP, so a repeat in VASP isn't wholly independent. "}, "run_times": ["melt and quench of 2 cells with the learned potential PET-MAD, 64 runs (174 atoms): 2,714 to 5,619 s each on 4 vCPUs (AMD EPYC, Intel Xeon).", "r²SCAN relaxation in our DFT code, 128 runs (174 atoms): 144 to 793 s each on 16 vCPUs (AMD EPYC, Intel Xeon).", "HSE06 single point in our DFT code, 4 runs (174 atoms): 538 to 1,112 s each on 16 vCPUs (AMD EPYC, Intel Xeon)."]}